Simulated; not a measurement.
{"formula": "KMgCo2Cl8", "space_group": "P-1", "property": "band gap", "method": {"name": "HSE06, without phonons or spin–orbit coupling", "program": "dft", "known_error": "In our tests on 44 magnetic insulators of 3d metals, HSE06 missed the measured gap, mostly an edge of absorption, by 0.7 eV on average, and was usually too wide."}, "notes": ["Whether the gap is direct is judged in the zone of the magnetic cell, which is twice as large as the crystal's primitive cell and folds its bands.", "HSE06 can hold up moments and open a false gap in a compound that is really a metal, as many with one d electron or a mixed valence are.", "The remaining notes are on the crystal's structure and ground state.", "r²SCAN+U+rVV10 can choose the wrong magnetic order, or give one to a crystal that really has none."], "caution": "The crystal's structure or ground state is in some doubt; see the notes after the results.", "values": {"band_gap_eV": 0.41, "gap_type": "indirect", "least_direct_gap_eV": 0.44, "sizes_of_the_largest_moments_within_atomic_spheres_μB": {"Co": 2.72, "Cl": 0.21}}, "structure": {"cell": {"a": 6.132, "b": 6.229, "c": 9.269, "alpha": 72.05, "beta": 73.11, "gamma": 60.58}, "sites": [["K", "1a", 0, 0, 0], ["Mg", "1h", 0.5, 0.5, 0.5], ["Co", "2i", 0.247, 0.2388, 0.2608], ["Cl", "2i", 0.1284, 0.7749, 0.6703], ["Cl", "2i", 0.2161, 0.5737, 0.3256], ["Cl", "2i", 0.3436, 0.2962, 0.0073], ["Cl", "2i", 0.4332, 0.1291, 0.6586]], "relaxed_in": "r²SCAN+U+rVV10 (U = 2.3 eV on Co)", "starting_structure": "a calculated one from the Alexandria database"}, "ground_state": {"method": "r²SCAN+U+rVV10", "program": "dft", "energy_above_hull_meV_per_atom": 101, "band_gap_eV": 0.12, "magnetic_order": "antiferromagnetic", "kind_of_order_is_decided_in_this_method": false}, "notes_on_the_results": {"notes": ["The remaining notes are on the crystal's structure and ground state.", "The crystal's relaxation began in space group R-3 with 12 atoms in the primitive cell, and didn't keep that symmetry.", "The magnetic order is undecided, since the lowest states are too close to rank with confidence."]}, "run_times": {"this_property": ["HSE06 single point with band energies, 3 runs (24 atoms, 18 k-points, bands at 7 k-points, spin-polarised): 40 to 41 s each on 32 vCPUs (AMD EPYC), summing to 2.0 min.", "PBEsol+U single point, 2 runs (24 atoms, 6 k-points, spin-polarised): 7 to 8 s each on 4 vCPUs (AMD EPYC).", "PBEsol+U search for the lowest filling of the orbitals (24 atoms, 6 k-points, spin-polarised, light settings): 35 s on 4 vCPUs (AMD EPYC).", "Together these used 68 vCPU-minutes."]}}